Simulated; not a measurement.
{"formula": "TlFeO3", "space_group": "Pnma", "property": "dielectric response", "method": {"name": "r²SCAN+U (U = 2.5 eV on Fe) finite displacements for the vibrations and the Born charges, by forces and Berry phases, and HSE06 perturbation theory for the electronic permittivity, at 0 K, in its magnetic order", "program": "dft", "known_error": "In our tests of this method on magnetic insulators in which HSE06 gave a value, most of them with a U, the electronic permittivity was typically 5% from the measured one (12 crystals, whose mean errors reached 10%), and the static one typically 7% (15, many measured at room temperature, whose mean errors reached 21%)."}, "notes": ["Perturbation theory here doesn't take r²SCAN with spin, so the electronic permittivity is HSE06's, on the same structure.", "The indices and the reflectance, at normal incidence, hold well below the gap and above the vibrations, and the polarisability is by Clausius and Mossotti's relation. A single permittivity is a mean over directions, and the single index and the reflectance follow from the mean electronic permittivity. The principal indices are listed lowest first, and the birefringence is their spread.", "Tensors have x along a and y in the plane of a and b, and a Born tensor is that of the atom at its site's listed position, with a row for each direction of the field. An element's sites are numbered in the structure's order.", "The listed frequencies are harmonic, at Γ and transverse, with each degenerate set given once. Stability away from Γ wasn't calculated.", "The values leave out spin–orbit coupling.", "The remaining notes are on the crystal's structure and ground state.", "In our tests on oxides, the gap in r²SCAN with a U missed measured ones by 0.5 eV on average, and was about as often too wide as too narrow.", "r²SCAN+U can choose the wrong magnetic order, or give one to a crystal that really has none."], "caution": "Some of these results are doubtful; see the notes after them.", "values": {"static_permittivity": 55.1, "electronic_permittivity": 6.56, "ionic_permittivity": 48.5, "refractive_index": 2.56, "principal_refractive_indices": [2.503, 2.588, 2.592], "birefringence": 0.088, "reflectance_below_the_gap": 0.192, "electronic_polarisability_Å3_per_formula_unit": 8.87, "static_permittivity_tensor": [[26.2, 0, 0], [0, 113, 0], [0, 0, 26.4]], "electronic_permittivity_tensor": [[6.72, 0, 0], [0, 6.27, 0], [0, 0, 6.7]], "born_charges_e": [{"site": "Tl", "mean": 3.92, "tensor": [[3.98, 0, -0.23], [0, 3.82, 0], [0.26, 0, 3.97]]}, {"site": "Fe", "mean": 4.11, "tensor": [[4.18, -0.48, 0.41], [-0.07, 4.04, 0.69], [0.15, -0.01, 4.11]]}, {"site": "O1", "mean": -2.63, "tensor": [[-2.27, 0, -0.32], [0, -3.18, 0], [-0.25, 0, -2.43]]}, {"site": "O2", "mean": -2.7, "tensor": [[-2.94, 0.02, 0.63], [0.21, -2.34, -0.01], [0.51, -0.05, -2.82]]}], "infrared_active_frequencies_cm-1": [58, 76, 86, 154, 160, 169, 191, 216, 229, 258, 270, 285, 292, 304, 305, 310, 347, 408, 412, 473, 475, 479, 500, 514, 555], "permittivity_that_each_adds": [30.3, 0.82, 0.28, 0.26, 1.54, 0.47, 0.3, 1.94, 0.23, 2.66, 0.67, 0.0, 3.24, 0.04, 0.23, 2.83, 0.99, 0.46, 0.68, 0.02, 0.04, 0.05, 0.27, 0.05, 0.11], "other_optical_frequencies_cm-1": [67, 82, 83, 90, 110, 113, 132, 138, 179, 188, 193, 199, 250, 265, 278, 300, 337, 345, 346, 392, 400, 417, 429, 443, 451, 479, 480, 504, 530, 534, 609, 618], "highest_polar_longitudinal_frequency_cm-1": 618}, "structure": {"cell": {"a": 5.479, "b": 7.826, "c": 5.338}, "sites": [["Tl", "4c", 0.0504, 0.25, 0.4832], ["Fe", "4a", 0, 0, 0], ["O", "4c", 0.4467, 0.25, 0.6125], ["O", "8d", 0.1986, 0.5608, 0.6955]], "relaxed_in": "r²SCAN+U (U = 2.5 eV on Fe)", "starting_structure": "a measured one from the Crystallography Open Database"}, "ground_state": {"method": "r²SCAN+U", "program": "dft", "energy_above_hull_meV_per_atom": 30, "magnetic_order": "antiferromagnetic"}, "notes_on_the_results": {"notes": ["Of the 48.5 that the ions add to the mean permittivity, 30.3 comes from the vibration at 58 cm⁻¹ (kinetic energy 74% O, 13% Tl and 12% Fe). The polar vibrations' mean frequency, weighted by what each adds and taken over inverse squares, is 71 cm⁻¹.", "The lowest optical vibration's kinetic energy is 74% O, 13% Tl and 12% Fe, and the highest one's 100% O.", "Where the gap without exact exchange is narrow or closed, as it is here, HSE06's electronic permittivity can be far off.", "Whether it has a gap depends on its magnetic state, since it is a metal in at least one other that was tried.", "The structure's symmetry forbids piezoelectricity.", "For comparison, the crystal was relaxed again and calculated wholly in PBEsol, with a U of 3.5 eV on Fe. Its volume there is 0.4% smaller. Its gap on the k-mesh is then 0.31 eV. That gives a mean electronic permittivity of 9.41 and a static one of 69.9, with the lowest vibration at 52 cm⁻¹. That relaxation, and any run in PBEsol with phonons or Berry phases, count in this record's times, but not in its values."]}, "run_times": {"this_property": ["r²SCAN+U finite-difference Γ-point phonons with their ground state, 2 runs (20 atoms, spin-polarised): 10 min (96 k-points) and 49 min (392 k-points) on 16 vCPUs (Intel Xeon).", "r²SCAN+U single point with Berry-phase polarisation, 18 runs (20 atoms, 245 k-points, spin-polarised): 25 s to 1.9 min each on 16 vCPUs (Intel Xeon), summing to 22 min.", "HSE06 single point (20 atoms, 36 k-points, spin-polarised): 64 s on 16 vCPUs (Intel Xeon).", "HSE06 DFPT permittivity and Born charges with their ground state (20 atoms, 36 k-points, further k-points of its own for the field's response, spin-polarised): 35 min on 32 vCPUs (Intel Xeon).", "PBEsol+U single point, 4 runs (20 atoms, spin-polarised): from 11 s (24 k-points, light settings) to 30 s (36 k-points) on 4 vCPUs (Intel Xeon), summing to 73 s.", "PBEsol+U single point, 2 runs (20 atoms, spin-polarised): 23 s (180 k-points) and 25 s (192 k-points) on 16 vCPUs (Intel Xeon).", "PBEsol+U search for the lowest filling of the orbitals, 2 runs (20 atoms, 18 k-points, spin-polarised, light settings): 15 to 22 s each on 4 vCPUs (Intel Xeon).", "PBEsol+U relaxation (20 atoms, 90 k-points, spin-polarised, 5 steps): 26 s on 16 vCPUs (Intel Xeon).", "PBEsol+U single point with band energies, 2 runs (20 atoms, 180 k-points, spin-polarised): 15 s (bands at 20 k-points) and 45 s (bands at 181 k-points) on 16 vCPUs (Intel Xeon).", "PBEsol+U DFPT Γ-point phonons, permittivity and Born charges with their ground state (20 atoms, 180 k-points, further k-points of its own for the field's response, spin-polarised): 7.0 min on 16 vCPUs (Intel Xeon).", "PBEsol+U DFPT Γ-point phonons with their ground state (20 atoms, 640 k-points, spin-polarised): 21 min on 16 vCPUs (Intel Xeon).", "Together these used 49 vCPU-hours."]}}